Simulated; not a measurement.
{"formula": "Na3RhPu3S8", "space_group": "R-3m", "property": "plasma frequency and Fermi velocity", "method": {"name": "r²SCAN", "program": "The DFT code and BoltzTraP2 26.3.1", "known_error": "In our tests on 28 metals, its plasma frequencies missed the measured ones by 13% in the median and were mostly too high, most of all in the magnets Fe and FeSn, at 1.7 and 2.6 times the measured."}, "notes": ["BoltzTraP2 interpolated the bands from 189 irreducible k-points. The sums over the Fermi surface are at 300 K, without spin–orbit coupling. The plasma frequency is Drude's, unscreened. All electrons are taken to have one mean free path λ, which isn't calculated. Correlations that make electrons heavier are left out.", "In reality an actinide's 5f bands are much changed by spin–orbit coupling and by correlation, which are left out, so these figures are only a rough guide wherever those bands reach the Fermi level.", "These are the figures of the magnetic order that is given, and can change much with that order.", "The remaining notes are on the crystal's structure and ground state.", "A partly filled 5f shell has several states in r²SCAN, and a calculation can end in one that is up to 0.1 eV per atom above the lowest, with another gap and another ranking of the magnetic orders.", "r²SCAN can give a metal moments that are too large, or that the real one lacks, and can choose the wrong order."], "caution": "Some of these results are doubtful; see the notes after them.", "values": {"plasma_frequency_eV": 0.34, "rms_fermi_velocity_1e5_m_per_s": 0.43, "resistivity_times_mean_free_path_1e-16_ohm_m2": 283, "lowest_plasma_frequency_eV": 0.04, "highest_plasma_frequency_eV": 0.41, "resistivity_times_mean_free_path_along_best_axis_1e-16_ohm_m2": 193, "resistivity_times_mean_free_path_along_worst_axis_1e-16_ohm_m2": null, "spin_polarisation_of_current_percent": 100}, "structure": {"cell": {"a": 7.839, "c": 20}, "sites": [["Na", "9d", 0.5, 0, 0.5], ["Rh", "3a", 0, 0, 0], ["Pu", "9e", 0.5, 0, 0], ["S", "6c", 0, 0, 0.2551], ["S", "18h", 0.1498, 0.8502, 0.0694]], "relaxed_in": "r²SCAN", "starting_structure": "a calculated one from the Alexandria database"}, "ground_state": {"method": "r²SCAN", "program": "dft", "energy_above_hull_meV_per_atom": 48, "magnetic_order": "ferromagnetic", "kind_of_order_is_decided_in_this_method": false}, "notes_on_the_results": {"notes": ["The plasma frequency is 0.41 eV in the ab plane and 0.04 along c, with a root mean square of 0.34.", "The resistivity times λ is 193 × 10⁻¹⁶ Ω m² in the ab plane and 3800 along c, with a harmonic mean of 283. A product of over 999 isn't given as a value, since it is only rough, and the k-mesh's noise can make it far too low.", "The mean plasma frequency is 0.34 eV for the majority spin and 0.00 eV for the minority spin, which add in squares. In these sums the two spins have 0.57 and 0.00 states per eV and atom. With one relaxation time, the current's spin polarisation is 100%, in favour of the majority spin.", "A plasma frequency under 0.2 eV may be mostly the k-mesh's noise.", "The remaining notes are on the crystal's structure and ground state.", "The ground state's moments on plutonium are the spins alone, without the orbital moments that spin–orbit coupling brings. The real moments on plutonium, and their order, may be quite different, or they may vanish.", "The magnetic order is undecided, since the lowest states are too close to rank with confidence.", "The ground state's Fermi level lies about 0.3 eV above a gap of about 0.3 eV, with 2 electrons between them for every 15 atoms, and less than 0.1 eV below a gap of about 0.4 eV, with 1 hole between them for every 15 atoms. r²SCAN puts the filled 5f levels of plutonium too high and the empty ones too low, which can close a gap, and then makes its magnetic order unreliable."]}, "run_times": {"this_property": ["r²SCAN single point with band energies, 5 runs (15 atoms, 400 k-points, spin-polarised): from 53 s (bands at 32 k-points) to 2.1 min (bands at 320 k-points) on 16 vCPUs (Intel Xeon), summing to 7.6 min.", "BoltzTraP2, band interpolation and Boltzmann transport, 3 runs (15 atoms, 6 bands): from 2 s (32 irreducible k-points) to 2 s (189 irreducible k-points) on 4 vCPUs (AMD EPYC), summing to 6 s.", "Together these used 2.0 vCPU-hours."]}}